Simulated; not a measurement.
{"formula": "Ir", "space_group": "P6_3/mmc", "property": "relaxed structure and formation energy", "method": {"name": "r²SCAN", "program": "dft", "known_error": "On elements in our tests, it missed measured volumes by 1.5% on average. Its competing phases and elements may have used one too. Put on one zero, their energies agreed within 0.13 meV per atom in nine of ten, but about one magnetic run in fifty ended in another state."}, "notes": ["A learned potential took the relaxation's first steps, and DFT finished it. No distortion of lower symmetry was looked for, except any that an order of spins or orbitals brings, so the crystal may be unstable against one.", "The values with spin–orbit coupling rest on a further run, with no atom moved. All the others leave it out.", "The hull is built from a list of measured and predicted phases of these elements, in the same method. Most of those were relaxed by a learned potential and then loosely by DFT, which in a few left the potential's cell as it was.", "In our tests the cohesive energies of 22 transition metals missed by 0.4 eV per atom on average, and a compound carries its elements' errors in proportion.", "The states at the Fermi level are averaged over about 0.1 eV.", "The formation energy is relative to fcc Ir.", "The relaxed crystal is itself among the listed phases, one from the Materials Project."], "values": {"formation_energy_eV_per_atom": 0.09, "energy_above_hull_meV_per_atom": 90, "cohesive_energy_eV_per_atom": 7.03, "band_gap_eV": 0.0, "states_at_fermi_level_per_eV_per_atom": 1.11, "unenhanced_sommerfeld_coefficient_mJ_per_K2_per_mol_of_atoms": 2.62, "density_g_per_cm3": 22.38, "volume_Å3_per_atom": 14.26, "magnetic_order": "none", "formation_energy_with_spin_orbit_eV_per_atom": 0.087, "band_gap_with_spin_orbit_eV": 0.0, "states_at_fermi_level_with_spin_orbit_per_eV_per_atom": 1.12, "dimensions_of_bonding": 3, "is_polar": false, "nearest_neighbours_Å": {"Ir–Ir": 2.72}, "neighbours": {"Ir": "12 Ir (6 at 2.72 and 6 at 2.73 Å) [anticuboctahedron]"}}, "measured": ["Measured on Ir (A1, Fm-3m): Sommerfeld coefficient 3.19 mJ/(K²·mol of atoms).", "Measured on Ir (fcc, Fm-3m): Sommerfeld coefficient 3.1 mJ/(K²·mol of atoms).", "Measured on Ir (fcc, Fm-3m): Sommerfeld coefficient 3.2 mJ/(K²·mol of atoms).", "Measured on Ir (Fm-3m): band gap 0 eV (a metal, no gap).", "Measured on Ir (fcc, Fm-3m): band gap 0 eV (a metal, no gap).", "Measured on Ir (phase not stated): band gap 0 eV (metallic, no gap).", "Measured on Ir (fcc, Fm-3m): cohesive energy 6.94 eV per atom.", "Measured on Ir (fcc, Fm-3m): cohesive energy 665.3 kJ/mol (atomisation enthalpy at 298 K).", "Measured on Ir (Fm-3m): cohesive energy 6.93 eV per atom.", "Measured on Ir (fcc, Fm-3m): density 22420 kg/m³ (290 K).", "Measured on Ir (fcc, Fm-3m): density 22.65 g/cm³ (0 K).", "Measured on Ir (Fm-3m): volume 14.15 Å³/atom (diffraction)."], "structure": {"cell": {"a": 2.728, "c": 4.427}, "sites": [["Ir", "2c", "1/3", "2/3", 0.25]], "relaxed_in": "r²SCAN", "before_relaxation": {"source": "a calculated one from the Alexandria database", "space_group": "P6_3/mmc", "cell": {"a": 2.737, "c": 4.504}, "sites": [["Ir", "2c", "1/3", "2/3", 0.25]]}}, "notes_on_the_results": {"notes": ["Another structure of this formula, a measured one (COD 9008470) in space group Fm-3m, lies 90 meV per atom below the crystal. That structure has a formation energy of 0.000 eV per atom and 14.2 Å³ per atom, and is listed with 1 atom in its primitive cell. On its own mesh of k-points, that structure's gap is zero in r²SCAN.", "No lower state came from starting with parallel or opposed spins."]}, "run_times": {"relaxation_and_ground_state": ["The learned potential PET-MAD, first guess at the structure, which DFT may not use (2 atoms): 19 s on 4 vCPUs (AMD EPYC).", "r²SCAN single point, 7 runs: from 3 s (2 atoms, 2,250 k-points, light settings) to 8 s (2 atoms, 2,250 k-points, spin-polarised, light settings) on 4 vCPUs (AMD EPYC), summing to 41 s.", "r²SCAN relaxation, 2 runs (2 atoms, 5 steps): 10 s (3,564 k-points) and 18 s (8,640 k-points) on 4 vCPUs (AMD EPYC).", "r²SCAN single point with band energies (2 atoms, 1,764 k-points, bands at 502 k-points): 6 s on 4 vCPUs (AMD EPYC).", "r²SCAN single point with density of states (2 atoms, 5,733 k-points): 7 s on 4 vCPUs (AMD EPYC).", "r²SCAN+SOC single point with density of states (2 atoms, 5,733 k-points): 9 s on 16 vCPUs (AMD EPYC).", "Together these used 9.1 vCPU-minutes."]}}